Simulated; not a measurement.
{"formula": "Ni15Al4Ge", "space_group": "P4/mmm", "property": "orbital make-up of the electronic states", "method": {"name": "r²SCAN, with Löwdin's projections of the states", "program": "our DFT code", "known_error": "In our tests on 61 crystals, our DFT code and VASP agreed within 0.05 eV on a centre and 1 point on a share nine times in ten, but another choice of orbitals often changes a share by 10 to 60% of itself, and typically moves a centre by 0.1 eV, or by 0.3 for an early metal's d and 0.7 for a metal's p."}, "notes": ["Our DFT code projects the states on free atoms' orbitals, made orthogonal by Löwdin's method, and our own script averages over energy, so counts and shares are approximate.", "A shell's centre is the mean energy of the middle 80% of its filled states, over all its element's atoms, and its marks are the means around their 10% and 90% points. Its count includes its share of the bonds, so a formally empty shell has one too.", "Energies are from the Fermi level, and states are counted down to −12 eV, or −17 for Al 3p, Ge 4s and Ge 4p. A shell may have gaps between its marks, so its centre is a mean and needn't be a level. Weight in a distant band can pull a mark far out, and the centre too.", "Densities of states are of both spins, and are converged to about 5%, except beside narrow peaks and in dips. Those at the Fermi level are averaged over about 0.1 eV, so beside a steep edge they take in its tail.", "The rest of the states lies in shells that aren't named, such as most elements' outer s, or in no orbital, as between the atoms. Most metals' empty p shells aren't projected on, so their neighbours' counts and shares take in part of that weight."], "caution": "The crystal's structure or ground state is in some doubt; see the notes after the results.", "values": {"filled_shells": {"Ni 3d": {"electrons_per_atom": 8.9, "centre_eV": -2.07, "lower_mark_eV": -3.9, "upper_mark_eV": -0.7}, "Al 3p": {"electrons_per_atom": 2.4, "centre_eV": -4.37, "lower_mark_eV": -7.4, "upper_mark_eV": -1.8}, "Ge 4s": {"electrons_per_atom": 1.5, "centre_eV": -9.71, "lower_mark_eV": -11.8, "upper_mark_eV": -2.9}, "Ge 4p": {"electrons_per_atom": 3.0, "centre_eV": -4.99, "lower_mark_eV": -7.4, "upper_mark_eV": -2.2}}, "states_at_the_fermi_level_per_eV_per_atom": 0.57, "mean_states_per_eV_per_atom_in_ranges_from_the_fermi_level": {"−1.5 to 0 eV": 1.85, "−0.3 to 0 eV": 0.5, "0 to 0.3 eV": 0.63, "0 to 1.5 eV": 0.43}, "shares_at_the_fermi_level_percent": {"Ni 3d": 83, "Al 3p": 5, "Ge 4p": 1, "the rest": 10}, "states_at_the_fermi_level_per_eV_per_atom_of_its_element": {"Ni 3d": 0.64, "Al 3p": 0.13, "Ge 4s": 0.03, "Ge 4p": 0.16}}, "structure": {"cell": {"a": 3.526, "c": 17.654}, "sites": [["Ni", "1a", 0, 0, 0], ["Ni", "2e", 0, 0.5, 0.5], ["Ni", "2g", 0, 0, 0.1998], ["Ni", "2g", 0, 0, 0.4001], ["Ni", "4i", 0, 0.5, 0.1002], ["Ni", "4i", 0, 0.5, 0.3003], ["Al", "2h", 0.5, 0.5, 0.2008], ["Al", "2h", 0.5, 0.5, 0.4001], ["Ge", "1c", 0.5, 0.5, 0]], "relaxed_in": "r²SCAN", "starting_structure": "a calculated one from the Materials Project"}, "ground_state": {"method": "r²SCAN", "program": "our DFT code", "energy_above_hull_meV_per_atom": 1, "magnetic_order": "ferromagnetic", "kind_of_order_is_decided_in_this_method": false}, "notes_on_the_results": {"notes": ["Within 1.5 eV of the Fermi level the density of states, per eV and atom and averaged over about 0.1 eV, is highest (3.15) at −1.30 eV. It stays above half of that from −2.12 to −0.58 eV, which reaches beyond those 1.5 eV. Within 1.5 eV of the Fermi level it is lowest (0.30) at +0.55 eV.", "The remaining notes are on the crystal's structure and ground state.", "The magnetic order is undecided, since the lowest states are too close to rank with confidence. DFT often gives a metal weak moments that the real one lacks, so this one's may not be real."]}, "run_times": {"this_property": ["Our DFT code, r²SCAN single point with density of states (20 atoms, 300 k-points, 1,444-point k-mesh for the density of states, spin-polarised): 2.5 min on 16 vCPUs (Intel Xeon)."]}}